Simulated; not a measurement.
{"formula": "CuGaF6", "space_group": "R-3", "property": "phonon spectrum", "method": {"name": "harmonic phonons by finite displacements in r²SCAN", "program": "The DFT code for the forces and phonopy 4.13 for the interpolation, with our own scripts for the force constants and sums", "known_error": "In our tests of r²SCAN on magnetic insulators, mostly with a U, the highest optical frequency at Γ, without any longitudinal shift, was typically 1% from the measured one and at worst 35% (17 crystals), and the entropy, which lacks the spins' part, up to 22% too low (4)."}, "notes": ["The force constants are from frozen waves at 4 distinct wavevectors, on a superlattice that is at least 9 Å across.", "The LO–TO splitting is from Born charges and ε∞ found by perturbation theory with PBEsol+U, on the crystal as relaxed in PBEsol+U, with a U of 7 eV on Cu, so the longitudinal modes and the highest frequency are less sure than the rest.", "On a superlattice under 10 Å across the displacements may be off by 5% or more, since it has few of the long waves on which they rest.", "The sums over the modes are given whether or not the crystal survives to each temperature, and leave out anharmonicity, thermal expansion and the spins' part.", "An instability between the calculated wavevectors could be missed, as could a weak one to a uniform strain.", "The Debye temperature is that of a Debye spectrum with the same mean frequency, and can lie far from the usual one, which rests on the sound waves.", "The dispersion's lines are in the reciprocal axes of the conventional cell, and run from Γ up to the wave that doubles the primitive cell. A point with * is interpolated, which is least sure for the lowest branches, and can make a real mode imaginary. At ζ = 0 the longitudinal modes have their shift for that direction. On a superlattice under 10 Å across, a low mode with * can be off by half or more, as one was in our test of HfVGe.", "Wavevectors q are in the reciprocal axes of the conventional cell.", "The remaining notes are on the crystal's structure and ground state.", "r²SCAN can choose the wrong magnetic order, or give one to a crystal that really has none."], "caution": "The crystal's structure or ground state is in some doubt; see the notes after the results.", "values": {"has_imaginary_modes": false, "highest_frequency_cm-1": 637, "optical_frequencies_at_gamma_cm-1": [162, 162, 187, 187, 217, 236, 236, 251, 255, 296, 329, 329, 379, 379, 382, 451, 451, 529, 544, 544, 621], "frequencies_at_zone_boundary_cm-1": {"q = (0, 1/2, 1)": [90, 91, 137, 159, 175, 186, 203, 208, 214, 227, 256, 263, 275, 281, 334, 384, 398, 418, 452, 528, 536, 541, 550, 594], "q = (1/2, 0, 1/2)": [124, 130, 139, 143, 166, 181, 182, 200, 230, 248, 260, 279, 309, 320, 322, 345, 360, 366, 481, 485, 519, 524, 614, 633], "q = (0, 0, 3/2)": [130, 130, 137, 137, 178, 192, 208, 208, 230, 230, 256, 257, 323, 323, 341, 345, 345, 351, 484, 484, 526, 526, 615, 637]}, "dispersion_cm-1": {"(ζ, 0, 0)": {"ζ = 0": [0, 0, 0, 162, 162, 187, 193, 217, 236, 251, 255, 261, 296, 329, 329, 379, 382, 399, 451, 451, 529, 544, 615, 621], "ζ = 3/8*": [96, 99, 132, 155, 162, 184, 192, 205, 224, 239, 264, 281, 288, 315, 338, 344, 372, 384, 471, 484, 521, 533, 609, 626], "ζ = 3/4*": [92, 125, 142, 153, 170, 185, 192, 211, 226, 243, 244, 266, 304, 319, 332, 349, 355, 396, 474, 484, 522, 539, 604, 623], "ζ = 9/8*": [92, 106, 141, 154, 161, 193, 203, 209, 231, 238, 243, 272, 308, 321, 325, 349, 369, 375, 469, 485, 528, 536, 609, 629], "ζ = 3/2": [90, 91, 137, 159, 175, 186, 203, 208, 214, 227, 256, 263, 275, 281, 334, 384, 398, 418, 452, 528, 536, 541, 550, 594]}, "(ζ, ζ, 0)": {"ζ = 0": [0, 0, 0, 162, 162, 187, 193, 217, 236, 251, 255, 261, 296, 329, 329, 379, 382, 399, 451, 451, 529, 544, 615, 621], "ζ = 1/6*": [67, 95, 103, 156, 162, 191, 195, 212, 227, 231, 259, 286, 289, 323, 341, 347, 357, 401, 463, 475, 523, 537, 611, 626], "ζ = 1/4*": [93, 128, 136, 154, 165, 179, 189, 196, 224, 242, 267, 275, 291, 320, 329, 332, 367, 405, 474, 482, 521, 534, 605, 623], "ζ = 1/3*": [114, 126, 135, 157, 167, 178, 187, 196, 222, 248, 257, 265, 292, 304, 324, 342, 386, 409, 476, 491, 523, 533, 594, 612], "ζ = 1/2": [90, 91, 137, 159, 175, 186, 203, 208, 214, 227, 256, 263, 275, 281, 334, 384, 398, 418, 452, 528, 536, 541, 550, 594]}, "(0, 0, ζ)": {"ζ = 0": [0, 0, 0, 162, 162, 187, 187, 236, 236, 242, 255, 274, 296, 329, 329, 379, 379, 385, 451, 451, 544, 544, 616, 621], "ζ = 3/8*": [40, 40, 57, 161, 161, 189, 189, 236, 236, 238, 249, 285, 293, 328, 328, 373, 373, 382, 457, 457, 542, 542, 615, 624], "ζ = 3/4*": [77, 77, 109, 159, 159, 193, 193, 227, 236, 236, 244, 284, 305, 326, 326, 360, 360, 375, 468, 468, 536, 536, 614, 630], "ζ = 9/8*": [109, 109, 151, 151, 151, 201, 201, 210, 234, 234, 246, 270, 324, 324, 326, 349, 349, 363, 479, 479, 529, 529, 615, 635], "ζ = 3/2": [130, 130, 137, 137, 178, 192, 208, 208, 230, 230, 256, 257, 323, 323, 341, 345, 345, 351, 484, 484, 526, 526, 615, 637]}}, "density_of_states": {"bin_width_cm-1": 40, "percent_of_modes": [0, 1, 6, 9, 13, 12, 9, 8, 9, 7, 2, 5, 4, 8, 2, 6]}, "mean_frequency_cm-1": 313, "mean_frequency_by_element_cm-1": {"Cu": 287, "Ga": 248, "F": 329}, "debye_temperature_of_the_mean_frequency_K": 601, "widest_gap_cm-1": 33, "branch_groups": [{"branches": 18, "range_cm-1": [0, 418], "kinetic_energy_percent": {"F": 71, "Ga": 15, "Cu": 14}}, {"branches": 6, "range_cm-1": [451, 637], "kinetic_energy_percent": {"F": 88}}], "zero_point_energy_meV_per_atom": 58.3, "vibrational_free_energy_meV_per_atom": {"50 K": 58, "100 K": 57, "200 K": 48, "298 K": 30, "600 K": -60, "1000 K": -238}, "vibrational_entropy_J_per_K_mol_atoms": {"50 K": 0.9, "100 K": 4.5, "200 K": 13.2, "298 K": 20.6, "600 K": 36.1, "1000 K": 48.4}, "isochoric_heat_capacity_J_per_K_mol_atoms": {"50 K": 2.5, "100 K": 8.5, "200 K": 16.6, "298 K": 20.2, "600 K": 23.6, "1000 K": 24.4}, "isochoric_specific_heat_at_298_K_J_per_g_K": 0.655, "mean_on_site_force_constant_N_per_m": {"Cu": 386, "Ga": 327, "F": 148}, "rms_displacement_along_one_axis_at_298_K_Å": {"Cu": 0.066, "Ga": 0.068, "F": 0.094}, "rms_displacement_along_one_axis_at_0_K_Å": {"Cu": 0.036, "Ga": 0.037, "F": 0.059}, "rms_displacement_by_axis_at_298_K_Å": {"Cu": {"c": 0.064, "perpendicular to c": 0.067}, "Ga": {"c": 0.066, "perpendicular to c": 0.069}, "F": {"c": 0.097, "perpendicular to c": 0.092}}}, "structure": {"cell": {"a": 4.853, "c": 13.079}, "sites": [["Cu", "3a", 0, 0, 0], ["Ga", "3b", 0, 0, 0.5], ["F", "18f", 0.0009, 0.3669, 0.7501]], "relaxed_in": "r²SCAN", "starting_structure": "a calculated one, made by putting other elements into a structure from the Materials Project or the Crystallography Open Database and relaxing it with the learned potential PET-OMat"}, "ground_state": {"method": "r²SCAN", "program": "dft", "energy_above_hull_meV_per_atom": 21, "magnetic_order": "antiferromagnetic"}, "notes_on_the_results": {"notes": ["The optical frequencies at Γ are without the shift of the longitudinal modes, which takes none above the highest.", "The zone's boundary is listed only where a wave doubles the cell. The softest mode there has 36% of its kinetic energy on F, 35% on Ga and 29% on Cu.", "The forces are those of its calculated antiferromagnetic order at 0 K.", "The remaining notes are on the crystal's structure and ground state.", "Without a U, the gap in r²SCAN of a compound with moments on an open d shell can be several times too narrow."]}, "run_times": {"this_property": ["r²SCAN single point, 43 runs (spin-polarised): from 20 s (16 atoms, 144 k-points) to 71 s (32 atoms, 72 k-points) on 16 vCPUs, summing to 28 min.", "PBEsol+U single point (16 atoms, 50 k-points, spin-polarised): 8 s on 4 vCPUs (AMD EPYC).", "PBEsol+U single point (16 atoms, 256 k-points, spin-polarised): 10 s on 16 vCPUs (AMD EPYC).", "PBEsol+U relaxation (16 atoms, 50 k-points, spin-polarised, 7 steps): 11 s on 4 vCPUs (AMD EPYC).", "PBEsol+U single point with band energies, 3 runs (16 atoms, 256 k-points, spin-polarised): from 11 s (bands at 38 k-points) to 13 s (bands at 57 k-points) on 16 vCPUs (AMD EPYC), summing to 37 s.", "PBEsol+U DFPT permittivity and Born charges with their ground state (16 atoms, 98 k-points, further k-points of its own for the field's response, spin-polarised): 20 s on 16 vCPUs (AMD EPYC).", "phonopy, phonon spectrum and thermal properties from given force constants (8 atoms): 5 s on 4 vCPUs (AMD EPYC).", "phonopy, phonon density of states from given force constants (8 atoms): 3 s on 4 vCPUs (AMD EPYC).", "phonopy, phonon dispersion from given force constants (8 atoms): 2 s on 4 vCPUs (AMD EPYC).", "Together these used 7.8 vCPU-hours."]}}